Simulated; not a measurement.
{"formula": "SrS3", "space_group": "P-42_1m", "property": "point defect", "of": {"defect": "P on S's site", "site": ["S", "2c", 0, 0.5, 0.1936]}, "method": {"name": "r²SCAN supercell at one k-point, searched from several starting structures in PBEsol, corrected for its size, and set against HSE06's band edges", "program": "VASP 6.6.1, with our DFT code for the band edges and the permittivity, and pydefect 0.10.1 for the correction", "known_error": "Twenty-four acceptors' levels were 0.26 eV from measured ones on average, and mostly too deep; formation energies were 0.5 eV off for Schottky and Frenkel pairs, nearly all in halides, and a like calculation of neutral oxygen vacancies was 0.8 eV off."}, "notes": ["Charges from +1 to −1 were calculated, in a supercell of 48 atoms whose images lie 9.5 Å apart. There, at one mean-value k-point, away from Γ, VASP relaxed eleven defect structures with PBEsol, and then, with r²SCAN, the best at each charge that the defect held. A relaxation stops, often at its first step in the second functional, once it is predicted to gain under 4 meV more in the first or 8 meV in the second, and that gain is counted. One that runs out of steps may have up to 50 meV left. The size correction (after Kumagai and Oba) uses a static permittivity of 11.3 to 14.2 by axis. Of two sites it is on the one that is lowest at a charge of −1, by 1.30 eV in PBEsol. Its other charges were started only there, and on another site its levels may differ.", "The remaining notes are on the crystal's structure and ground state.", "The gap in r²SCAN is typically 20 to 30% too narrow, by our tests."], "caution": "Some of these results are doubtful; see the notes after them.", "values": {"host_band_gap_eV": 2.59, "stable_charges": [0, -1], "further_charges_may_be_stable": true, "transition_levels": [{"charges": "0/-1", "above_valence_band_eV": 1.09, "below_conduction_band_eV": 1.5}], "formation_energy_with_fermi_level_at_valence_band_top_eV": {"0": 2.05, "-1": 3.14}, "formation_energy_with_fermi_level_in_mid_gap_eV": 1.84, "growth_for_these_energies": {"favours_the_defect": "most", "chemical_potentials_from_elements_at_0_K_eV": {"P": -1.89, "S": 0.0}, "in_equilibrium_with": ["the phases into which the crystal would decompose, in its place", "elemental S", "solid SrS from the Materials Project", "solid Sr₃P₂S₈ (structure by analogy)"]}, "unpaired_electrons": {"0": 1, "-1": 0}, "capture_of_a_carrier": {"charge_before": 0, "captures": "electron", "zero_phonon_line_eV": 1.5, "relaxation_energy_eV": 0.51, "mean_phonon_energy_meV": 31, "huang_rhys_factor": 16.5, "classical_barrier_to_nonradiative_capture_eV": 0.47, "emission_peak_if_radiative_eV": 0.98, "emission_width_at_300_K_eV": 0.41}}, "structure": {"cell": {"a": 6.752, "c": 3.961}, "sites": [["Sr", "2a", 0, 0, 0], ["S", "2c", 0, 0.5, 0.1936], ["S", "4e", 0.1846, 0.6846, 0.4734]], "relaxed_in": "r²SCAN", "starting_structure": "a calculated one from the Materials Cloud three-dimensional crystals database, as copied in the data set Massive Atomic Diversity"}, "ground_state": {"method": "r²SCAN", "program": "our DFT code", "energy_above_hull_meV_per_atom": 40, "magnetic_order": "none"}, "notes_on_the_results": {"notes": ["Aligned by the mean electrostatic potential, HSE06's valence-band top lies 0.45 eV below r²SCAN's, and its conduction-band bottom 0.25 eV above r²SCAN's, whose gap is 1.89 eV with the supercell's settings. Unless it is said below, a deep level stays put while those edges move, so its depth changes by that edge's shift.", "It isn't clear whether one of its orbitals shifts with a band edge from r²SCAN to HSE06, which leaves its donor level (between 1.88 and 2.59 eV below the conduction-band bottom) unsettled.", "At a charge of −1, it has 3 S at 2.10 to 2.13 Å, where S had 2 S at 2.08 Å, and lies 0.6 Å off the site. At a charge of 0, with one unpaired electron and 54% of the atoms' spin on one S and one P, it has 3 S at 2.06 to 2.13 Å, where S had 2 S at 2.08 Å, and lies 0.7 Å off the site. At a charge of +1, it has 3 S at 2.01 to 2.13 Å, where S had 2 S at 2.08 Å, and lies 1.0 Å off the site.", "These energies put the crystal 40 meV per atom above its competing phases of other formulas, so it is taken as level with them, which narrows the chemical potentials' range or fixes them.", "At a charge of 0 the defect can capture an electron from the conduction-band bottom, which frees 1.50 eV. The atoms then move, by 2.9 amu^½ Å in mass-weighted distance, and give 0.51 eV to phonons, so the emission peaks at 0.98 eV. Of that relaxation, 0.17 eV is the correction for the cell's size, mostly for the ions' polarisation beyond it. The motion and its forces are only those within the cell. By the forces that set off that motion, the phonons' mean energy is 31 meV, and so the Huang–Rhys factor is 17. That makes the band 0.30 eV wide at half its height in the cold, and 0.41 eV at 300 K. The two states' parabolas cross 0.47 eV up, which is the classical barrier to capture without light. Any error in HSE06's gap passes into these energies. Stiff modes rule the phonons' mean energy, so the Huang–Rhys factor is a lower bound. The electron is taken from its band's edge, though by this method it first traps itself in this crystal, by 0.47 eV, which would lower the zero-phonon line by as much. In our tests in GaN, this method's emission peaks were 0.15 to 0.9 eV too low.", "The energy at a charge of +1 turns on whether one of its orbitals shifts with a band edge from r²SCAN to HSE06, so neither that nor its levels are settled. Whether a charge more positive than 0 is stable isn't known, since that turns on an energy that this method can't give.", "These numbers aren't settled, and are only for information. With the Fermi level at the valence-band top, the formation energy came out at 1.34 eV at a charge of +1. Counted from the valence-band top, the runs put the level (+1/0) at 0.70 eV.", "Only the nearest neighbours are listed, so longer bonds may be left out. HSE06 often makes so wide a gap too narrow, by a few tenths of an eV or, in the widest, by over 2 eV, so levels may lie further from one edge or both than is given, and one just inside the true gap may be missed. The edges' error also passes into the formation energies of charged states, and of those with a shallow or localised carrier.", "The remaining notes are on the crystal's structure and ground state.", "Another structure of this formula, one from the Materials Project in space group Aea2, lies 7 meV per atom below the crystal."]}, "run_times": {"this_property": ["Our DFT code, r²SCAN single point (8 atoms, 48 k-points): 5 s on 4 vCPUs (AMD EPYC).", "Our DFT code, HSE06 single point with band energies (8 atoms, 54 k-points, bands at 3 k-points): 29 s on 16 vCPUs (AMD EPYC).", "Our DFT code, r²SCAN single point with band energies (8 atoms, 108 k-points, bands at 4 k-points): 8 s on 4 vCPUs (AMD EPYC).", "Our DFT code, r²SCAN DFPT Γ-point phonons, permittivity and Born charges with their ground state (8 atoms, 80 k-points, further k-points of its own for the field's response): 18 s on 16 vCPUs (AMD EPYC).", "pydefect, finite-size charge corrections, 26 runs: 2 to 4 s each on 4 vCPUs, summing to 70 s.", "Its runs, timed or not, include those on the perfect crystal, and any on an element, but not those behind its hull of competing phases."]}}